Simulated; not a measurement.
{"property": "core-level binding energies and their shifts (XPS)", "surface": "hydroxylated monoclinic HfO₂(-111), with 2.3 terminal OH, 2.3 bridging OH and 2.3 H₂O per nm²", "species": "Hacac (acetylacetone (enol)), after a reaction on the surface. It is split into C5H7O2 (bonded to the surface's Hf) and H (bonded to the surface's O). Within the adsorbate 1 O–H bond opened.", "structure_from": "r²SCAN+rVV10 in our DFT code relaxed it, after a search with a learned potential. That search was for the whole adsorbate and met this product on the way, so other products may lie lower, and the barrier to it wasn't calculated. In that functional it lies at -1.47 eV from the clean slab and the free adsorbate.", "series": ["Core levels of the products of the adsorption of Hacac on monoclinic HfO₂(-111), changing how the surface is ended"], "slab": "The slab was cut from the bulk crystal, with 3 trilayers, of which the lowest is held. Water was partly split on it, at places that were sought with the learned potential PET-MAD and ranked in r²SCAN+rVV10. Its back has the same ending, which is held too. Here its cell has 32 H, 86 O, 36 Hf and 5 C in all, on 1.31 nm², which makes 0.76 of the added species per nm².", "definition": "A binding energy is the energy that takes one electron out of that atom's core shell, with the other electrons relaxed and the nuclei held, as in the main line of an X-ray photoelectron spectrum (XPS). It counts from the clean face's vacuum level, with the substrate's own lines held where they are on the clean face, as spectra are aligned in practice. A measured spectrum counts from the sample's Fermi level, and so lies several eV lower, so it's the distances between the lines here, the substrate's included, that compare with one. A shift is this line less the other, so that a positive one is a higher binding energy. Its initial-state part is the change in the depth of the shell's Kohn–Sham level without a hole, and its final-state part is the rest, which is negative where the hole is better screened. Satellites, multiplets and vibrations are left out.", "method": "Plane-wave PAW DFT in VASP 6.6.1, in r²SCAN, HSE06 and PBEsol, all on that one structure, with a cutoff of 450 eV, real-space projectors, Gaussian smearing of 0.05 eV, the Γ point, and the Coulomb kernel cut off across the vacuum. The PAW files are H, O, Hf_sv_GW and C. Each energy is the difference of two self-consistent total energies, with and without the hole (ΔSCF). The hole is spherical and has no spin, and the rest of the core is frozen. The runs have no spin. The electron leaves the slab. Our own classical correction turns the thin slab, with a hole in every cell, into a thick solid with one hole. It treats the hole as a charge in a layered dielectric (after Komsa and Pasquarello, Phys. Rev. Lett. 110, 095505, 2013), whose permittivity is the slab's own answer to a field in r²SCAN. With a hole the bands' fillings are held, with few or no empty bands, so VASP's warnings of too few bands and of their order are expected. The energy is minimised until a step gains under 3 meV, or for at most 16 steps (twice, if those still gain over 30), in PBEsol from the ground state's orbitals, and then in each other functional from the last one's. That aims at the state which grows out of the ground state, though where the hole pulls an empty level down, electrons can drift into it. Charges are Bader's, from critic2, and count the hole's own. They're only a rough guide to a shift, since a hole makes its atom's basin swell, and the border between two atoms of one element moves easily. So a species' gain of Bader electrons overstates what the hole draws from the slab, most of all where its atom is bonded to the surface. A bond here is a distance within about 0.4 Å of the sum of two covalent radii.", "scale": "The calculation gives only differences, so each functional is made to match one measured line of each element, which no shift depends on: O 1s at 539.9 eV in H2O gas (as given by Ozaki et al., 2016); C 1s at 290.84 eV in CH4 gas (as given by Wang and Chong, 2025); Hf 4f7/2 at 14.2 eV from the Fermi level in hafnium (as given by the X-Ray Data Booklet), with HSE06 made to match r²SCAN on HfCl4 gas instead. ", "known_errors": "Our lab check was on OH, water and small molecules on oxides, half of them on TiO₂. r²SCAN missed 14 measured shifts between two lines of one element in one sample by 0.30 eV on average, or 11% of their mean size (HSE06 by 0.31 eV and PBEsol by 0.29 eV), and by 1.1 at most, and had the right sign in 14 of the 14 of 0.2 eV or more. It missed 4 distances between lines of unlike elements by 0.34 eV on average, or 0.16% (HSE06 by 0.26 eV and PBEsol by 0.53 eV), and by 0.5 at most. That met our own marks. It had no case like this one, with such a species on this sort of substrate, so these values' errors may be larger. A transition metal's own line in a compound is less sure: r²SCAN missed 6 measured shifts of Ti, Cr, Fe and Co between gases by 0.45 eV on average, or 18% (HSE06 by 0.30 eV). The scale of Hf is set in a metallic crystal, and carries over to other materials less well. On such scales r²SCAN's binding energies of gases were off from measurements by -0.1 to +0.1 eV for Sn, -1.2 to -0.3 eV for Ti, -1.1 to -0.3 eV for Cr, +0.3 to +0.4 eV for Fe and +0.2 to +0.9 eV for Co (at most 0.3%), and no other element was tested. A distance between such a line and another element's has that error too, and shifts between like compounds should be surer. On the molecules by which we chose the PAW files, r²SCAN's shifts differed on average from those of all-electron PySCF, whose whole core relaxes, by 0.03 eV for O (2%; 8 molecules; 0.05 eV in the final-state part alone), 0.05 eV for C (1%; 10 molecules; 0.03 eV in the final-state part alone) and 0.04 eV for Hf (2%; 3 molecules; 0.25 eV in the final-state part alone). In tests on a few insulators and semiconductors, a line moved by 0.03 eV on average and 0.16 at most with the holes twice as far apart, at the same coverage (21 holes, in PBEsol); by 0.03 eV on average and 0.10 at most with a thicker slab (9 holes, in PBEsol); by 0.01 eV on average and 0.08 at most with a finer k-mesh (15 holes, in PBEsol); by 0.03 eV on average and 0.13 at most with a cutoff of 600 eV and exact projectors (9 holes, in r²SCAN). Between our thin slabs of one compound, the distance of the substrate's own lines from each other varies by up to about 0.4 eV (0.7 in SrTiO₃). No shift of a surface species from a free molecule was checked against measurements, and such a one also has the error of the face's vacuum level. The lines are for this coverage, and include the field of the species in the other cells. In three PBEsol tests outside metals, a quarter of the coverage moved a line by 0.14 to 0.37 eV, or 14 to 27% of the species' change to the vacuum level. A line also depends on its structure: bonds 0.02 Å shorter moved one molecule's Hf 4f by 0.22 eV.", "substrate": {"about": "Its own lines are of a hole on one atom near the clean slab's middle, which is only 5 Å under its outermost atoms, moved by their initial-state shifts to the mean of that element's atoms there.", "binding_energy_eV": {"Hf 4f7/2": {"r²SCAN": 20.85, "HSE06": 20.83, "PBEsol": 20.5}, "O 1s": {"r²SCAN": 534.74, "HSE06": 534.72, "PBEsol": 534.89}}, "standard_deviation_of_those_atoms'_levels_in_r²SCAN_eV": {"Hf": 0.04, "O": 0.27}, "electronic_permittivity_in_the_slab's_middle_in_r²SCAN": 4.5, "change_of_the_vacuum_level_from_the_clean_face's_in_r²SCAN_eV": -0.52}, "lines": [{"line": "O 1s", "atom": "O1", "which_is": "O in C5H7O2, bonded to C, and to Hf of the surface", "atoms_like_it_with_itself": 1, "bond_lengths_ang": {"C": [1.28], "surface Hf": [2.13]}, "height_over_the_clean_face's_outermost_heavy_atom_ang": 0.2, "binding_energy_eV": {"r²SCAN": 536.39, "HSE06": 536.33, "PBEsol": 536.45}, "shifts": [{"from": "the substrate's own line", "eV": {"r²SCAN": 1.65, "HSE06": 1.61, "PBEsol": 1.56}, "initial-state_part_in_r²SCAN_eV": 0.92, "final-state_part_in_r²SCAN_eV": 0.73}, {"from": "free Hacac's O bonded to C", "eV": {"r²SCAN": -0.83, "HSE06": -0.86, "PBEsol": -0.88}, "initial-state_part_in_r²SCAN_eV": 0.47, "final-state_part_in_r²SCAN_eV": -1.3}], "in_r²SCAN": {"bader_charge_without_and_with_the_hole_e": [-1.27, -0.76], "species'_gain_of_bader_electrons_with_the_hole": 0.17, "correction_for_the_hole's_images_already_included_eV": 2.81}}, {"line": "C 1s", "atom": "C2", "which_is": "C in C5H7O2, bonded to O and 2 C", "atoms_like_it_with_itself": 2, "bond_lengths_ang": {"O": [1.26], "C": [1.41, 1.5]}, "height_over_the_clean_face's_outermost_heavy_atom_ang": 2.3, "binding_energy_eV": {"r²SCAN": 291.84, "HSE06": 292.05, "PBEsol": 291.78}, "shifts": [{"from": "free Hacac's C bonded to O and 2 C (the mean of 2 such atoms, at 292.87 eV in r²SCAN)", "eV": {"r²SCAN": -1.03, "HSE06": -0.99, "PBEsol": -1.07}, "initial-state_part_in_r²SCAN_eV": 0.2, "final-state_part_in_r²SCAN_eV": -1.23}], "in_r²SCAN": {"bader_charge_without_and_with_the_hole_e": [0.82, -0.34], "species'_gain_of_bader_electrons_with_the_hole": 0.16, "range_of_the_like_atoms'_initial-state_shifts_from_this_one_eV": [0.0, 0.07], "correction_for_the_hole's_images_already_included_eV": 2.97}}, {"line": "O 1s", "atom": "O3", "which_is": "O in C5H7O2, bonded to C", "atoms_like_it_with_itself": 1, "bond_lengths_ang": {"C": [1.26]}, "hydrogen_bonds": ["accepted from O, 1.83 Å from the H", "accepted from O, 2.03 Å from the H", "accepted from O, 1.63 Å from the H"], "height_over_the_clean_face's_outermost_heavy_atom_ang": 1.2, "binding_energy_eV": {"r²SCAN": 536.21, "HSE06": 536.16, "PBEsol": 536.31}, "shifts": [{"from": "the substrate's own line", "eV": {"r²SCAN": 1.48, "HSE06": 1.44, "PBEsol": 1.43}, "initial-state_part_in_r²SCAN_eV": 0.72, "final-state_part_in_r²SCAN_eV": 0.76}, {"from": "free Hacac's O bonded to C", "eV": {"r²SCAN": -1.0, "HSE06": -1.03, "PBEsol": -1.02}, "initial-state_part_in_r²SCAN_eV": 0.27, "final-state_part_in_r²SCAN_eV": -1.27}], "in_r²SCAN": {"bader_charge_without_and_with_the_hole_e": [-1.25, -0.75], "species'_gain_of_bader_electrons_with_the_hole": 0.16, "correction_for_the_hole's_images_already_included_eV": 2.91}}, {"line": "C 1s", "atom": "C4", "which_is": "C in C5H7O2, bonded to 3 H and C", "atoms_like_it_with_itself": 1, "bond_lengths_ang": {"H": [1.09, 1.09, 1.09], "C": [1.49]}, "height_over_the_clean_face's_outermost_heavy_atom_ang": 1.4, "binding_energy_eV": {"r²SCAN": 289.55, "HSE06": 289.61, "PBEsol": 289.51}, "shifts": [{"from": "free Hacac's C bonded to 3 H and C (the mean of 2 such atoms, at 291.05 eV in r²SCAN, which lie from 290.88 to 291.21)", "eV": {"r²SCAN": -1.49, "HSE06": -1.48, "PBEsol": -1.53}, "initial-state_part_in_r²SCAN_eV": -0.29, "final-state_part_in_r²SCAN_eV": -1.2}], "in_r²SCAN": {"bader_charge_without_and_with_the_hole_e": [-0.01, -1.13], "species'_gain_of_bader_electrons_with_the_hole": 0.11, "correction_for_the_hole's_images_already_included_eV": 2.91}}, {"line": "C 1s", "atom": "C5", "which_is": "C in C5H7O2, bonded to 3 H and C", "atoms_like_it_with_itself": 1, "bond_lengths_ang": {"H": [1.09, 1.09, 1.09], "C": [1.5]}, "height_over_the_clean_face's_outermost_heavy_atom_ang": 3.6, "binding_energy_eV": {"r²SCAN": 290.34, "HSE06": 290.41, "PBEsol": 290.31}, "shifts": [{"from": "free Hacac's C bonded to 3 H and C (the mean of 2 such atoms, at 291.05 eV in r²SCAN, which lie from 290.88 to 291.21)", "eV": {"r²SCAN": -0.71, "HSE06": -0.68, "PBEsol": -0.73}, "initial-state_part_in_r²SCAN_eV": 0.21, "final-state_part_in_r²SCAN_eV": -0.92}], "in_r²SCAN": {"bader_charge_without_and_with_the_hole_e": [-0.06, -1.13], "species'_gain_of_bader_electrons_with_the_hole": 0.1, "correction_for_the_hole's_images_already_included_eV": 3.19}}, {"line": "C 1s", "atom": "C6", "which_is": "C in C5H7O2, bonded to H and 2 C", "atoms_like_it_with_itself": 1, "bond_lengths_ang": {"H": [1.08], "C": [1.4, 1.41]}, "height_over_the_clean_face's_outermost_heavy_atom_ang": 2.4, "binding_energy_eV": {"r²SCAN": 289.01, "HSE06": 289.03, "PBEsol": 289.09}, "shifts": [{"from": "free Hacac's C bonded to H and 2 C", "eV": {"r²SCAN": -1.13, "HSE06": -1.13, "PBEsol": -1.15}, "initial-state_part_in_r²SCAN_eV": 0.05, "final-state_part_in_r²SCAN_eV": -1.18}], "in_r²SCAN": {"bader_charge_without_and_with_the_hole_e": [0.03, -1.26], "species'_gain_of_bader_electrons_with_the_hole": 0.13, "correction_for_the_hole's_images_already_included_eV": 2.99}}, {"line": "Hf 4f7/2", "atom": "Hf7", "which_is": "surface Hf bonded to 6 O, and to O of the species", "atoms_like_it_with_itself": 1, "bond_lengths_ang": {"O": [2.0, 2.1, 2.15, 2.15, 2.17, 2.37], "species O": [2.13]}, "height_over_the_clean_face's_outermost_heavy_atom_ang": -1.9, "binding_energy_eV": {"r²SCAN": 21.14, "HSE06": 21.15, "PBEsol": 20.77}, "shifts": [{"from": "the substrate's own line", "eV": {"r²SCAN": 0.29, "HSE06": 0.32, "PBEsol": 0.27}, "initial-state_part_in_r²SCAN_eV": 0.17, "final-state_part_in_r²SCAN_eV": 0.12}], "in_r²SCAN": {"bader_charge_without_and_with_the_hole_e": [2.68, 2.83], "correction_for_the_hole's_images_already_included_eV": 2.5}}, {"line": "O 1s", "atom": "O8", "which_is": "surface O bonded to H and 3 Hf", "atoms_like_it_with_itself": 1, "bond_lengths_ang": {"H": [0.99], "Hf": [2.24, 2.31, 2.37]}, "hydrogen_bonds": ["donated to O, 1.83 Å from the H"], "height_over_the_clean_face's_outermost_heavy_atom_ang": -1.5, "binding_energy_eV": {"r²SCAN": 536.37, "HSE06": 536.37, "PBEsol": 536.35}, "shifts": [{"from": "the substrate's own line", "eV": {"r²SCAN": 1.63, "HSE06": 1.65, "PBEsol": 1.47}, "initial-state_part_in_r²SCAN_eV": 0.89, "final-state_part_in_r²SCAN_eV": 0.74}], "in_r²SCAN": {"bader_charge_without_and_with_the_hole_e": [-1.39, -0.88], "correction_for_the_hole's_images_already_included_eV": 2.54}}], "agreement_of_the_functionals": {"shifts_whose_sign_they_agree_on": 10, "shifts_whose_sign_they_disagree_on": 0, "their_mean_span": "0.06 eV, or 6% of the shifts' mean size"}, "clean_face's_top_atoms'_binding_energies_in_r²SCAN_eV": ["O bonded to 2 H and Hf, 0.0 Å deep: 537.98", "Hf bonded to 6 O, 2.1 Å deep: 21.13", "O bonded to H and Hf, 0.3 Å deep: 535.97", "O bonded to H and 2 Hf, 1.0 Å deep: 536.33", "Hf bonded to 7 O, 2.6 Å deep: 21.05", "O bonded to 3 Hf, 1.7 Å deep: 534.41", "O bonded to 4 Hf, 3.0 Å deep: 535.10", "O bonded to 3 Hf, 2.3 Å deep: 534.28"], "structure": {"about": "In Å, with z along the outward normal. The atoms with lines are numbered, and the rest of the species and the slab's nearest atoms follow.", "cell_ang": [[11.87, 0.0, 0.0], [-4.945, 11.033, 0.0], [0.0, 0.0, 26.0]], "atoms": ["O1 0.00 0.00 0.00", "C2 -0.63 -1.84 2.12", "O3 -0.44 -2.48 1.05", "C4 -0.79 1.88 1.25", "C5 -0.73 -2.63 3.39", "C6 -0.78 -0.44 2.17", "Hf7 0.53 0.12 -2.06", "O8 -0.43 -2.01 -1.70", "C -0.50 0.42 1.10", "H -1.60 2.15 0.57", "H 0.07 2.48 0.96", "H -1.09 2.12 2.27", "H -1.10 0.01 3.10", "H 0.25 -3.07 3.61", "H -1.04 -2.03 4.25", "H -1.42 -3.46 3.25", "H -0.37 -2.01 -0.72", "H 0.34 -3.80 0.49", "O 1.81 1.64 -2.32", "H -2.14 -1.85 0.15", "O 1.50 -0.87 -3.64", "O -1.22 -0.02 -3.30", "O -0.61 1.93 -1.79", "O 2.26 -0.86 -1.20", "O 1.42 3.71 -0.29", "Hf 0.02 -4.10 -2.39", "Hf -2.54 -1.55 -2.53", "H -2.91 3.57 -0.80", "O 0.60 -4.41 -0.24", "H 2.27 -1.14 -0.29", "O -3.42 2.82 -1.16", "O -2.01 -3.50 -3.15", "H 2.33 3.25 -0.24", "O -2.86 -1.80 -0.49", "O 2.02 -3.43 -2.45", "H 1.64 4.66 -0.29", "H -1.29 5.30 -0.06", "H 1.50 -4.82 -0.13", "Hf 0.65 3.46 -2.43", "Hf 3.22 -1.82 -2.83"]}, "run_times": ["the ground state of a slab in VASP, in PBEsol and then r²SCAN and then HSE06, with its answer to a field (159 atoms): 4,053 s on 16 vCPUs (AMD EPYC).", "a core hole of a slab in VASP, in PBEsol and then r²SCAN and then HSE06, 8 runs (159 atoms): 2,429 to 4,692 s each on 16 vCPUs (AMD EPYC)."]}